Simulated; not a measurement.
{"formula": "GeS2", "space_group": "P4_2/nmc", "property": "point defect", "of": {"defect": "Sb on Ge's site"}, "method": {"name": "HSE06 supercell at one k-point, with the atoms held where r²SCAN+rVV10 left them after a search in PBEsol, and corrected for its size", "program": "VASP 6.6.1, with our DFT code for the band gap and the permittivities, and pydefect 0.10.1 for the correction"}, "notes": ["Charges from +1 to −1 were calculated, in a supercell of 48 atoms whose images lie 9.8 Å apart. There, at one mean-value k-point, away from Γ, VASP relaxed ten defect structures with PBEsol, and then, with r²SCAN+rVV10, the best at each charge that the defect held. A relaxation stops, often at its first step in the second functional, once it is predicted to gain under 4 meV more in the first or 8 meV in the second, and that gain is counted. One that runs out of steps may have up to 50 meV left. The size correction (after Kumagai and Oba) uses a static permittivity of 5.2 to 10.1 by axis.", "Only the nearest neighbours are listed, so longer bonds may be left out.", "The remaining notes are on the crystal's structure and ground state.", "A real form can lie above another if it is made at high pressure or temperature. DFT can also misrank two forms, as r²SCAN puts rutile above anatase, and hcp Co above bcc.", "The gap in r²SCAN+rVV10 is typically 20 to 30% too narrow, by our tests."], "caution": "Some of these results are doubtful; see the notes after them.", "structure": {"origin_choice": 2, "cell": {"a": 3.476, "c": 11.006}, "sites": [["Ge", "2a", 0.75, 0.25, 0.75], ["S", "4d", 0.25, 0.25, 0.1221]], "relaxed_in": "r²SCAN+rVV10", "starting_structure": "a calculated one from the Materials Project"}, "values": {"host_band_gap_eV": 2.26, "stable_charges": [1, 0, -1], "transition_levels": [{"charges": "+1/0", "above_valence_band_eV": 1.27, "below_conduction_band_eV": 0.99}, {"charges": "0/-1", "above_valence_band_eV": 1.42, "below_conduction_band_eV": 0.85}]}, "ground_state": {"method": "r²SCAN+rVV10", "program": "our DFT code", "energy_above_hull_meV_per_atom": 26, "magnetic_order": "none"}, "notes_on_the_results": {"notes": ["VASP then ran HSE06 on three of the defect's structures and on the perfect cell, with the atoms held. Those are the states that were stable in r²SCAN or might become so, and the hybrid hasn't tested any other charge. The valence-band top is the perfect cell's highest level, moved by r²SCAN's step from its k-point to the true top, and the gap of 2.3 eV is HSE06's by our DFT code.", "As the Fermi level rises through the gap, the defect's charge goes from +1 to 0, then −1. (+1/0) lies 1.27 eV above the valence-band top and 0.99 eV below the conduction-band bottom. (0/−1) lies 1.42 eV above the valence-band top and 0.85 eV below the conduction-band bottom.", "Counting from the valence-band top, the study from r²SCAN+rVV10's energies, in the same gap, has (+1/0) at 1.12 eV; (0/−1) at 1.36 eV.", "At a charge of +1, it has 4 S at 2.37 Å, where Ge had 4 S at 2.24 Å. At a charge of 0, with one unpaired electron and 76% of the atoms' spin on two S and one Sb, it has 4 S at 2.44 to 2.54 Å, where Ge had 4 S at 2.24 Å. At a charge of −1, it has 4 S at 2.50 to 2.66 Å, where Ge had 4 S at 2.24 Å, and lies 0.4 Å off the site.", "The charge 0 is stable by only 0.07 eV, which is within this method's error, so it may not be stable at all.", "The remaining notes are on the crystal's structure and ground state.", "The crystal lies 26 meV per atom above another structure of this formula, a measured one (COD 1528803) in space group I-42d, whose strongest bonds, judged by their lengths, form a three-dimensional network."], "on_the_method": {"known_error": "Twenty donors' levels were 0.13 eV from measured ones on average, but the eight deeper than 0.1 eV were 0.3 off and the worst 1.2."}}, "run_times": {"this_property": ["Our DFT code, r²SCAN single point, 2 runs (6 atoms): 6 s (64 k-points) and 7 s (288 k-points) on 4 vCPUs (AMD EPYC).", "Our DFT code, r²SCAN single point with band energies, 2 runs (6 atoms, 64 k-points): 7 s (bands at 21 k-points) and 8 s (bands at 67 k-points) on 4 vCPUs (AMD EPYC).", "Our DFT code, HSE06 single point with band energies (6 atoms, 98 k-points, bands at 4 k-points): 30 s on 16 vCPUs (AMD EPYC).", "Our DFT code, r²SCAN single point with band energies (6 atoms, 144 k-points, bands at 4 k-points): 6 s on 4 vCPUs (AMD EPYC).", "Our DFT code, r²SCAN DFPT Γ-point phonons, permittivity and Born charges with their ground state (6 atoms, 128 k-points, 432-point k-mesh for the density and further k-points of its own for the field's response): 29 s on 16 vCPUs (AMD EPYC).", "pydefect, finite-size charge corrections, 11 runs: 2 s each on 4 vCPUs (AMD EPYC), summing to 22 s.", "Its runs, timed or not, include those on the perfect crystal, and the semilocal search for the defect's structures."]}}